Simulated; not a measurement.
{"formula": "YAl3(BO3)4", "space_group": "R32", "property": "point defect", "of": {"defect": "Mg on Y's site"}, "method": {"name": "HSE06 supercell at one k-point, with the atoms held where r²SCAN left them after a search in PBEsol, and corrected for its size", "program": "VASP 6.6.1, with our DFT code for the band gap and the permittivities, and pydefect 0.10.1 for the correction", "known_error": "Only two deep acceptors' levels were checked, which were 0.06 and 0.13 eV deeper than measured; it binds localised holes less deeply than our study in r²SCAN, by up to 2 eV in the widest gaps."}, "notes": ["Charges from +1 to −1 were calculated, in a supercell of 120 atoms whose images lie 11.0 Å apart. There, at one mean-value k-point, away from Γ, VASP relaxed eight defect structures with PBEsol, and then, with r²SCAN, the best at each charge that the defect held. A relaxation stops, often at its first step in the second functional, once it is predicted to gain under 4 meV more in the first or 8 meV in the second, and that gain is counted. One that runs out of steps may have up to 50 meV left. The size correction (after Kumagai and Oba) uses a static permittivity of 9.8 to 10.9 by axis.", "Only the nearest neighbours are listed, so longer bonds may be left out.", "The remaining notes are on the crystal's structure and ground state.", "The gap in r²SCAN is typically 20 to 30% too narrow, by our tests."], "caution": "Some of these results are doubtful; see the notes after them.", "structure": {"cell": {"a": 9.286, "c": 7.225}, "sites": [["Y", "3a", 0, 0, 0], ["Al", "9d", 0.4442, 0, 0], ["B", "3b", 0, 0, 0.5], ["B", "9e", 0.557, 0, 0.5], ["O", "9e", 0.1488, 0, 0.5], ["O", "9e", 0.4087, 0, 0.5], ["O", "18f", 0.0331, 0.816, 0.1881]], "relaxed_in": "r²SCAN", "starting_structure": "a calculated one from the Materials Project"}, "values": {"host_band_gap_eV": 7.37, "stable_charges": [0, -1], "further_charges_may_be_stable": true, "transition_levels": [{"charges": "0/-1", "above_valence_band_eV": null, "below_conduction_band_eV": null}]}, "ground_state": {"method": "r²SCAN", "program": "our DFT code", "energy_above_hull_meV_per_atom": 0, "magnetic_order": "none"}, "notes_on_the_results": {"notes": ["VASP then ran HSE06 on two of the defect's structures and on the perfect cell, with the atoms held. Those are the states that were stable in r²SCAN or might become so, and the hybrid hasn't tested any other charge. The valence-band top is the perfect cell's highest level, moved by r²SCAN's step from its k-point to the true top, and the gap of 7.4 eV is HSE06's by our DFT code.", "As the Fermi level rises through the gap, the defect's charge goes from 0 to −1. (0/−1) isn't settled: at a charge of 0, the study in r²SCAN, with self-interaction taken out, traps its hole, and the hybrid binds it less than that study does, and by under 0.6 eV if at all, on a structure from that study. It isn't known whether the defect can turn positive.", "Counting from the valence-band top, the study from r²SCAN's energies, in the same gap, has (0/−1) at 1.33 eV. That study's energy at a charge of 0 isn't plain r²SCAN's, whose self-interaction tends to spread a carrier. The trapped hole's energy is taken from its orbital, as calculated in the same structure without that carrier.", "At a charge of −1, it has 6 O at 2.24 Å, where Y had 6 O at 2.32 Å.", "With self-interaction taken out, the study in r²SCAN traps a hole 1.33 eV from the valence-band top, at a charge of 0. Methods can differ by half an eV or more on such a carrier, even on one structure.", "These further numbers aren't settled. A state at a charge of 0 isn't counted, since a carrier is bound less than in r²SCAN with its self-interaction taken out. If it is counted, then by HSE06's own states, at 0 and −1, (0/−1) lies 0.56 eV above the valence-band top.", "No starting structure put a second hole into the first one's distortion, so a state with two may lie lower than any here, which would deepen its level or add one.", "HSE06 often makes so wide a gap too narrow, by a few tenths of an eV or, in the widest, by over 2 eV, so levels may lie further from one edge or both than is given, and one just inside the true gap may be missed."]}, "run_times": {"this_property": ["Our DFT code, r²SCAN single point (20 atoms, 4×4×4 k-mesh): 9 s on 4 vCPUs (AMD EPYC).", "Our DFT code, HSE06 single point with band energies (20 atoms, 28 k-points, bands at 4 k-points): 42 s on 16 vCPUs (AMD EPYC).", "Our DFT code, r²SCAN single point with band energies (20 atoms, 100 k-points, bands at 4 k-points): 10 s on 4 vCPUs (AMD EPYC).", "Our DFT code, r²SCAN DFPT Γ-point phonons, permittivity and Born charges with their ground state (20 atoms, 4×4×4 k-mesh, further k-points of its own for the field's response): 20 s on 16 vCPUs (AMD EPYC).", "pydefect, finite-size charge corrections, 15 runs: 2 to 4 s each on 4 vCPUs, summing to 35 s.", "Its runs, timed or not, include those on the perfect crystal, and the semilocal search for the defect's structures."]}}